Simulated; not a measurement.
{"film": "amorphous In–Mg–Zn oxide (In:Mg:Zn = 3:1:2)", "defect": "one added H", "series": "Added H atoms in amorphous In–Mg–Zn oxide (In:Mg:Zn = 3:1:2), from site to site", "method": "Plane-wave PAW DFT in our DFT code, at the one k-point (¼, ¼, ¼) and at the film's own fixed lattice. r²SCAN found the structures, with the middle of a smooth cutoff at 330 eV in the searches and then at 540 eV. HSE06, DD-PBE0 and HISS are single points at those structures, at 510 eV. DD-PBE0 has 1/ε∞ = 0.265 of exact exchange, by the film's calculated ε∞, and HISS is a double range-separated hybrid. An even number of electrons was relaxed without spin, and then tested for a lower magnetic state in r²SCAN, but in the hybrids only at saddles with a narrow gap. \"HSE06, relaxed\" is no single point, but has each structure converged again in HSE06. At each charge DFT relaxed starting structures about the site, and for a full shell that stayed there a learned potential proposed more. The lowest form at the site was taken, which needn't be the lowest in the cell. Where hops were searched, it then settled, step by step, into any lower minimum that it reaches with its electrons kept, either over less than 0.2 eV or, if that minimum is no hop away, by a way no higher than its lowest hop. Values are for the settled form unless they say otherwise. H was searched throughout one sphere, of radius 3.5 Å about an O, so its forms lie at different places. At +1 it's a hydroxyl. At −1 it was searched as H⁻ on metal, and separately as a hydroxyl beside two electrons that metals trap within 4.2 Å of the H, and a level takes the lower of those in each method unless it says otherwise. That second search mostly began by drawing two metals together as the O between them made way, or by making room for a lone pair on any Sn, Sb or Ge. It had no learned potential, hops or settling, so how fast its form arises is unknown, and charge 0 wasn't started from it. A formation energy has the Fermi level at the conduction edge, counts O from ½O₂ and H from ½H₂ at rest, and has Kumagai and Oba's correction for a charge's images. A level (q/q′) is the Fermi level at which those charges tie. Levels are counted from the same method's conduction edge in the perfect cell, with its atoms at rest, so a negative one is in the gap and a positive one in the band. That edge is at Γ, from a 2×2×2 mesh. Electrons that spread over more than a quarter of the atoms are the band's, and give no value. Atoms' shares and charges, lengths and harmonic wavenumbers are r²SCAN's. A free energy adds the ideal gas and three modes for each atom that comes or goes, and no other change in the film's vibrations or edges. To see whether the glass itself had relaxed, each full shell's form was undone, with any missing O put back in the best of up to 25 holes. A form one hop away wasn't, and may include such a gain. It's the end of one of the lowest few hops, and others may end lower. A metal counts as bonded to O and to H within 2.65 and 2.45 Å for In, 2.65 and 2.45 Å for Mg and 2.5 and 2.25 Å for Zn. A bond to O is broken or made if it passes that by 0.15 Å on both sides. Coordinates are in Å from the O, the vacant site, the H or the middle of two H.", "film's_making": "The film is modelled by 6 cubic and periodic cells of 162 atoms, with no surface and no hydrogen of their own. They're fully oxidised (In at +3, Mg at +2, Zn at +2), so no cation dopes them, and they have no carriers. A learned potential cooled each from a melt, at 30 K/ps from 1,900 to 700 K, at no pressure. Its cations began mixed at random, and cells so small can't show whether they would separate. 1 more of this film's cells was dropped for beginning to crystallise. r²SCAN relaxed the cells to zero pressure, though a cube keeps a shear stress, mostly of 1 to 2 GPa, and aged them: it put a vacancy (neutral, and +2) or a proton at each O, or a hydride beside each metal atom, relaxed, undid that and relaxed again, and kept forms that were over 0.04 eV lower with no O–O or metal–metal bond. A wider search can still find lower ones. A sputtered or ALD film isn't made so, and its structure may differ.", "known_errors": "A random sample of defects was repeated, across some tens of amorphous oxides of In or Sn with various other cations. At the same structures, 34 r²SCAN levels differed in VASP by 0.03 eV, and 70 formation energies by 0.05 (root mean squares; 2 and 4% of the gap). From each method's conduction edge, 136 levels lay on average 0.53 eV higher in r²SCAN than in the RPA with G₀W₀'s edge, and 0.38 higher in HSE06 (20 and 14% of G₀W₀'s gap). DD-PBE0's and HISS's differed from the RPA's by 2 and 4% of it (root mean squares), though their gaps are 19 and 23% wider. None of those was a one-electron level, or that of a hydroxyl's own search. At 16 sites in ten oxides with other cations than In, Ga and Zn, about 50% more starts were added to r²SCAN's search for a hydroxyl at −1. Fourteen kept their energy within 0.05 eV. One came out 0.09 eV higher, and one 0.74 lower, which lowers its level by about a third of r²SCAN's gap. The following tests are of the same methods in amorphous In–Ga–Zn oxides. At 34 sites r²SCAN's search was repeated with twice the effort and another seed. Of their 60 forms, 49 kept their energy within 0.05 eV. Seven came out lower, by up to 0.4 eV (about 30% of r²SCAN's gap), and four higher, by up to 0.75. Forms in five compositions were relaxed again in cells eight times as large, in r²SCAN at the lower cutoff and with no new search. Some bare vacancies then gave their electrons to the band, and fell by 0.4 to 1.5 eV (30% of r²SCAN's gap or more), so the small cell can hold forms that a film wouldn't. They were all three neutral ones whose filled level lay within 0.3 eV of the conduction edge, three of 13 from there to 0.7, and seven of nine at +1 within 0.6, but none of 13 deeper forms. With electrons kept at the defect, 39 levels moved by 0.05 eV (root mean square; 4% of that gap), and 81 formation energies by 0.06, but 20 others, in which more than five atoms move over 0.5 Å, by 0.18 (15%). Those tests were made before the hydroxyl was searched at −1. With about twice the starts its energy stayed within 0.05 eV at 17 of 24 sites, fell at six, by up to 0.3 eV (about 25% of r²SCAN's gap), and rose at one, by 0.4. A site then also starts from the whole cell's other minima, which lowered about one in eight, by a median of 0.3 eV and up to 1.2. Others may be missed by as much. In cells eight times as large, 20 forms with two electrons trapped beside one H were relaxed again too. Five of the nine whose filled level lay over r²SCAN's conduction edge or within 0.3 eV of it gave them to the band, but none of 11 deeper ones. With their electrons kept, their levels moved by 0.05 eV (root mean square; 3% of r²SCAN's gap). With the hydroxyl, 13 r²SCAN levels differed in VASP by 0.02 eV (2% of the gap), and 11 lay on average 0.57 eV over the RPA's, HSE06's 0.36 over, DD-PBE0's 0.04 under and HISS's 0.06 over (19, 12, 1 and 2% of G₀W₀'s gap). The correction for images puts its whole charge at the H, which by a model of two point charges lowers its level by about 0.02 eV.", "lab_check": "Nothing that this method gives for defects in this film has been checked against measurements. Against six measured amorphous oxides with Sn or Mg, HSE06's gaps were on average 31% too narrow, and HISS's and DD-PBE0's 12 and 15% off (root mean squares). What follows is of the same method in oxides of In, Ga and Zn alone. We found no measured thermodynamic level or formation energy of this defect in an amorphous film, so those and their trends with composition are unchecked. r²SCAN and HSE06 make H a shallow donor in crystalline ZnO, In₂O₃ and β-Ga₂O₃, as H or muonium is observed to be, while DD-PBE0 and HISS put its (+1/−1) level 0.3 eV under β-Ga₂O₃'s conduction edge. In dense amorphous InGaZnO₄ each method makes the lowest H⁺ stabler than the lowest H⁻ up to the conduction edge, in all eight cells, and in HSE06 no neutral atom was stable at any of 58 sites, as measured carriers and muons imply. A hydroxyl beside two trapped electrons, which was searched after that check, is stabler than the cell's lowest H⁺ at the edge in one of them in DD-PBE0 and HISS, and in none in r²SCAN or HSE06. With no bar set, H⁻'s filled level there (at the 50 or so sites where it stood out from the valence band) was on average 27% shallower in HSE06 than a measured state that grows with H but may be OH's, and 3 to 6% deeper in HISS and DD-PBE0. Five of hydrogen's harmonic wavenumbers in crystalline ZnO and In₂O₃ were 5.3% from measured ones in r²SCAN (root mean square, with the stretches' anharmonicity taken out), which just misses our bar of 5%. HSE06's gap of amorphous InGaZnO₄ is 21% under measured ones, and DD-PBE0's and HISS's are 8 to 9% over.", "cell": {"atoms": "In36 Mg12 Zn24 O90", "side_Å": 12.67, "film's_density_g/cm³": 5.93}, "site": "cell 2, site 157, an O that was chosen at random, apart from its cell's others", "cell's_gap_eV": {"r²SCAN": 1.27, "HSE06": 2.3, "DD-PBE0": 3.13, "HISS": 3.19, "HSE06, relaxed": 2.34}, "calculated_static_permittivity_in_the_correction": 13.3, "charges": [{"charge": "+1", "starting_structures": "54, of which 15 went to another place or bonding", "hydrogen_is": "a hydroxyl", "hydrogen": [{"nearest_O_Å": 0.983, "next_O_Å": 1.9, "between_those_O_Å": 2.87, "nearest_O's_metals": "Mg at 2.04 Å (5 O), In at 2.09 Å (5 O), In at 2.39 Å (6 O)", "Bader_charge_e": 0.61}], "from_the_chosen_site_Å": 0.84, "film's_change": {"furthest_move": "O by 1.82 Å", "move_over_0.5_Å": "6 O, 2 In and 1 Zn", "bonds_broken": "4 In–O, 1 Mg–O and 3 Zn–O", "bonds_made": "3 In–O, 1 Mg–O and 1 Zn–O"}, "atoms_within_3.5_Å_xyz": "H 0.00 0.00 0.00; O 0.44 -0.20 0.86; O -1.16 0.56 -1.40; Mg 0.60 -2.23 0.92; O 0.78 -2.15 -1.03; In -0.64 0.80 2.35; Zn -0.36 2.39 -1.06; O 1.18 2.45 0.20; In -0.53 -1.29 -2.52; In 2.45 1.07 1.15; O -2.62 0.46 1.53; Mg -3.01 0.39 -0.48; Zn 2.39 -1.22 -1.74; O -1.39 -2.58 1.36; O 3.26 -0.10 -0.43; O 1.30 -0.39 -3.21", "H's_wavenumbers_cm⁻¹": [3390, 1016, 892], "formation_energy_eV": {"r²SCAN": -1.15, "HSE06": -1.07, "DD-PBE0": -0.73, "HISS": -0.82, "HSE06, relaxed": -1.05}, "of_which_the_images'_correction_in_r²SCAN_eV": 0.11}, {"charge": "0", "searched_without": "any start from the hydroxyl beside trapped electrons, which with one electron may be a form too, and the lowest", "starting_structures": "2, of which 2 gave electrons to the conduction band", "no_form": "r²SCAN found none here, and the hybrids weren't tried."}, {"charge": "−1", "searched_as": "H⁻ on metal", "starting_structures": "45, of which 9 went to another place or bonding and 11 gave electrons to the conduction band", "hydrogen_is": "H on metal", "hydrogen": [{"nearest_O_Å": 2.3, "its_metals": "In at 1.89 Å (5 O), Mg at 2.02 Å (5 O), In at 2.15 Å (6 O), In at 2.22 Å (5 O)", "Bader_charge_e": -0.54}], "from_the_chosen_site_Å": 2.38, "film's_change": {"furthest_move": "O by 0.26 Å"}, "atoms_within_3.5_Å_xyz": "H 0.00 0.00 0.00; In 1.46 0.26 1.17; Mg 0.58 -0.86 -1.73; In -1.57 -1.18 0.87; In -0.82 1.98 -0.59; O -1.76 1.04 1.05; O 0.48 -1.82 1.45; O 0.26 1.18 -2.19; O 2.32 -0.79 -0.68; O -1.57 -1.14 -1.65; O 1.24 2.25 0.21; O 0.40 1.09 2.95; O 0.58 -3.01 -1.62", "H's_wavenumbers_cm⁻¹": [1305, 1119, 1010], "highest_filled_Kohn–Sham_level_with_over_8%_on_H,_where_near_or_over_the_valence_edge_eV": {"r²SCAN": -0.82, "HSE06": -1.58, "DD-PBE0": -2.39, "HISS": -2.33, "HSE06, relaxed": -1.64}, "formation_energy_eV": {"r²SCAN": 1.73, "HSE06": 1.6, "DD-PBE0": 1.24, "HISS": 1.26, "HSE06, relaxed": 1.56}, "of_which_the_images'_correction_in_r²SCAN_eV": 0.11, "to_add_for_a_free_energy_eV": {"for its H, against 0.05 bar of H₂": {"100 °C": 0.33, "250 °C": 0.46}}}, {"charge": "−1", "searched_as": "a hydroxyl beside two trapped electrons", "starting_structures": "95, of which 64 gave electrons to the conduction band, 5 trapped their charge elsewhere in the film and 6 went to another place or bonding", "hydrogen_is": "a hydroxyl", "hydrogen": [{"nearest_O_Å": 0.972, "next_O_Å": 2.3, "between_those_O_Å": 3.22, "nearest_O's_metals": "Zn at 2.01 Å (4 O), Zn at 2.05 Å (4 O), In at 2.26 Å (4 O)", "Bader_charge_e": 0.57}], "trapped_electrons": {"of_the_highest_filled_level": "In with 3 O has 25% (and gains 0.76 e), In with 4 O has 13% (and gains 0.34 e)", "closest_of_those_metals": "In–In at 2.96 Å, against 4.14 in the perfect film"}, "from_the_chosen_site_Å": 2.43, "film's_change": {"furthest_move": "O by 1.07 Å", "move_over_0.5_Å": "3 O, 1 In and 1 Zn", "bonds_broken": "3 In–O and 1 Zn–O", "bonds_made": "1 Mg–O and 1 Zn–O"}, "atoms_within_3.5_Å_xyz": "H 0.00 0.00 0.00; O 0.02 -0.43 -0.87; O -0.32 1.71 1.51; O 1.91 -0.88 0.98; Zn 1.16 -2.01 -0.40; Zn 0.39 1.20 -2.05; Zn -1.92 1.68 0.29; O -0.80 -1.02 2.30; O 1.72 1.84 -0.87; In 0.93 0.27 2.52; In -1.78 -1.79 -1.10; O -2.86 -0.05 -0.23; O -1.48 1.92 -1.64; O -0.54 -2.94 0.22; In 3.13 0.66 0.01; Mg 1.39 2.97 0.71", "H's_wavenumbers_cm⁻¹": [3624, 874, 715], "trapped_electrons'_Kohn–Sham_level_eV": {"r²SCAN": -0.32, "HSE06": -0.86, "DD-PBE0": -1.61, "HISS": -1.36, "HSE06, relaxed": -0.91}, "formation_energy_eV": {"r²SCAN": 1.55, "HSE06": 1.31, "DD-PBE0": 0.95, "HISS": 0.97, "HSE06, relaxed": 1.28}, "of_which_the_images'_correction_in_r²SCAN_eV": 0.08, "to_add_for_a_free_energy_eV": {"for its H, against 0.05 bar of H₂": {"100 °C": 0.44}}, "relaxed_at_+1,_in_r²SCAN_at_the_lower_cutoff": {"over_the_form_given_at_+1_eV": 0.92, "film's_furthest_atom_from_its_first_place_Å": 1.05}}], "level_(+1/−1)_from_the_conduction_edge_eV": {"r²SCAN": 1.35, "HSE06": 1.19, "DD-PBE0": 0.84, "HISS": 0.9, "HSE06, relaxed": 1.17}, "that_level_with_each_form_at_−1_eV": {"searched as H⁻ on metal": {"r²SCAN": 1.44, "HSE06": 1.33, "DD-PBE0": 0.98, "HISS": 1.04, "HSE06, relaxed": 1.31}, "searched as a hydroxyl beside two trapped electrons": {"r²SCAN": 1.35, "HSE06": 1.19, "DD-PBE0": 0.84, "HISS": 0.9, "HSE06, relaxed": 1.17}}, "stable_charge_at_the_conduction_edge,_before_any_hop": {"r²SCAN": "+1", "HSE06": "+1", "DD-PBE0": "+1", "HISS": "+1", "HSE06, relaxed": "+1"}, "those_methods_agree_on_it": true, "notes": ["At charge +1, the film doesn't go back once the defect is undone, but in r²SCAN stays 0.39 eV over where it began.", "In the second form at −1, the film doesn't go back once the defect is undone, but in r²SCAN stays 0.07 eV over where it began."], "note_on_the_runs": "A run of rough relaxations has up to four, with the time of all and the steps of the longest.", "run_times": ["rough r²SCAN relaxations of a search, in our DFT code, 58 runs (162 to 163 atoms): 52 to 2,635 s each on 4 vCPUs (AMD EPYC, Intel Xeon).", "relaxations with a learned potential, and not DFT, 2 runs (163 atoms): 5 s each on one shared H100.", "r²SCAN relaxation and single point, in our DFT code, 6 runs (162 to 163 atoms): 164 to 311 s each on 8 vCPUs (AMD EPYC, Intel Xeon).", "single points in HSE06, DD-PBE0, HISS, with the search for lower states, in our DFT code, 4 runs (162 to 163 atoms): 627 to 1,265 s each on 16 vCPUs (AMD EPYC, Intel Xeon).", "HSE06 relaxation and single point, in our DFT code, 4 runs (162 to 163 atoms): 367 to 461 s each on 16 vCPUs (AMD EPYC).", "r²SCAN force constants by finite differences, in our DFT code, 3 runs (163 atoms): 290 to 540 s each on 8 vCPUs (AMD EPYC, Intel Xeon).", "the molecule H₂ in each method, in our DFT code (2 atoms): 104 s on one H200.", "single points in r²SCAN, HSE06, DD-PBE0, HISS, with the search for lower states, in our DFT code (162 atoms): 2,436 s on 32 vCPUs (AMD EPYC).", "single points in HSE06, with the search for lower states, in our DFT code (162 atoms): 1,308 s on 32 vCPUs (Intel Xeon)."]}